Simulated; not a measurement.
{"formula": "MoRh3Al2", "space_group": "P4/mmm", "property": "relaxed structure and formation energy", "method": {"name": "r²SCAN", "program": "dft", "known_error": "On alloys and other crystals with few anions or none in our tests, it missed measured formation enthalpies by 0.05 eV per atom and volumes by 1.5% on average. Its competing phases and elements may have used any of our builds. Put on one zero, their energies agreed within 0.13 meV per atom in nine of ten, but about one magnetic run in fifty ended in another state."}, "notes": ["A learned potential took the relaxation's first steps, and DFT finished it. No distortion of lower symmetry was looked for, except any that an order of spins or orbitals brings, so the crystal may be unstable against one.", "The hull is built from a list of measured and predicted phases of these elements, in the same method. Most of those were relaxed by a learned potential and then loosely by DFT, which in a few left the potential's cell as it was.", "In our tests the cohesive energies of 22 transition metals missed by 0.4 eV per atom on average, and a compound carries its elements' errors in proportion.", "The states at the Fermi level are averaged over about 0.1 eV.", "A label such as Rh1 counts that element's sites, in the structure's order.", "The formation energy is relative to bcc Mo, fcc Rh and fcc Al.", "Our list of phases has no other structure of this formula, so none was compared."], "structure": {"cell": {"a": 2.868, "c": 9.932}, "sites": [["Mo", "1a", 0, 0, 0], ["Rh", "1d", 0.5, 0.5, 0.5], ["Rh", "2h", 0.5, 0.5, 0.1878], ["Al", "2g", 0, 0, 0.3432]], "relaxed_in": "r²SCAN", "before_relaxation": {"source": "a calculated one from the Alexandria database", "space_group": "P4/mmm", "cell": {"a": 2.887, "c": 10.056}, "sites": [["Mo", "1a", 0, 0, 0], ["Rh", "1d", 0.5, 0.5, 0.5], ["Rh", "2h", 0.5, 0.5, 0.1872], ["Al", "2g", 0, 0, 0.3431]]}}, "values": {"formation_energy_eV_per_atom": -0.809, "energy_above_hull_meV_per_atom": 33, "cohesive_energy_eV_per_atom": 5.67, "band_gap_eV": 0.0, "states_at_fermi_level_per_eV_per_atom": 0.29, "unenhanced_sommerfeld_coefficient_mJ_per_K2_per_mol_of_atoms": 0.68, "density_g_per_cm3": 9.32, "volume_Å3_per_atom": 13.62, "magnetic_order": "none", "dimensions_of_bonding": 3, "is_polar": false, "nearest_neighbours_Å": {"Rh–Al": 2.55, "Mo–Rh": 2.76}, "neighbours": {"Mo": "8 Rh at 2.76 Å and 4 Mo at 2.87 Å [cuboctahedron]", "Rh1": "8 Al at 2.56 Å and 6 Rh (4 at 2.87 and 2 at 3.10 Å)", "Rh2": "4 Al at 2.55 Å, 4 Mo at 2.76 Å and 5 Rh (4 at 2.87 and 1 at 3.10 Å)", "Al": "8 Rh (4 at 2.55 and 4 at 2.56 Å) and 4 Al at 2.87 Å"}, "shortest_distances_of_other_pairs_Å": {"Mo–Al": 3.41}, "lowest_mixture_of_other_formulas": [{"formula": "RhAl", "space_group": "Pm-3m", "share_of_atoms": 0.667, "formation_energy_eV_per_atom": -1.167, "structure_is_from": "the Materials Project"}, {"formula": "MoRh2", "space_group": "Pnma", "share_of_atoms": 0.25, "formation_energy_eV_per_atom": -0.256, "structure_is_from": "Alexandria"}, {"formula": "Mo", "share_of_atoms": 0.083}], "energy_above_that_mixture_meV_per_atom": 33}, "notes_on_the_results": {"notes": ["No lower state came from starting with parallel or opposed spins. The first, coarse run had moments, which died in the relaxation."]}, "run_times": {"relaxation_and_ground_state": ["The learned potential PET-MAD, first guess at the structure, which DFT may not use (6 atoms): 12 s on 4 vCPUs (AMD EPYC).", "r²SCAN single point, 11 runs: from 6 s (6 atoms, 392 k-points, light settings) to 29 s (12 atoms, 200 k-points, spin-polarised, light settings) on 4 vCPUs, summing to 2.1 min.", "r²SCAN relaxation, 2 runs (6 atoms, 486 k-points, spin-polarised, 5 steps): 6 to 8 s each on 16 vCPUs (AMD EPYC).", "r²SCAN single point with band energies (6 atoms, 512 k-points, bands at 256 k-points): 11 s on 4 vCPUs (AMD EPYC).", "Together these used 14 vCPU-minutes."]}}